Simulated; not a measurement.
{"formula": "Zr2Cu3Zn4", "space_group": "Fmmm", "property": "plasma frequency and Fermi velocity", "method": {"name": "r²SCAN", "program": "The DFT code and BoltzTraP2 26.3.1", "known_error": "In our tests on 28 metals, its plasma frequencies missed the measured ones by 13% in the median and were mostly too high, most of all in the magnets Fe and FeSn, at 1.7 and 2.6 times the measured."}, "notes": ["BoltzTraP2 interpolated the bands from 5704 irreducible k-points. The sums over the Fermi surface are at 300 K, without spin–orbit coupling. The plasma frequency is Drude's, unscreened. All electrons are taken to have one mean free path λ, which isn't calculated. Correlations that make electrons heavier are left out."], "values": {"plasma_frequency_eV": 3.09, "rms_fermi_velocity_1e5_m_per_s": 3.1, "resistivity_times_mean_free_path_1e-16_ohm_m2": 17.4, "lowest_plasma_frequency_eV": 2.68, "highest_plasma_frequency_eV": 3.48, "resistivity_times_mean_free_path_along_best_axis_1e-16_ohm_m2": 13.4, "resistivity_times_mean_free_path_along_worst_axis_1e-16_ohm_m2": 22.3}, "structure": {"cell": {"a": 4.912, "b": 8.538, "c": 12.885}, "sites": [["Zr", "8i", 0, 0, 0.3786], ["Cu", "4a", 0, 0, 0], ["Cu", "8e", 0.25, 0.25, 0], ["Zn", "16m", 0, 0.1617, 0.1687]], "relaxed_in": "r²SCAN", "starting_structure": "a calculated one from the Alexandria database"}, "ground_state": {"method": "r²SCAN", "program": "dft", "energy_above_hull_meV_per_atom": 99, "magnetic_order": "none"}, "notes_on_the_results": {"notes": ["The plasma frequency is 3.48 eV along b, 3.05 along a and 2.68 along c, with a root mean square of 3.09. On their own k-mesh, these sums have 0.57 states per eV and atom at the Fermi level.", "The resistivity times λ is 13.4 × 10⁻¹⁶ Ω m² along b, 18.9 along a and 22.3 along c, with a harmonic mean of 17.4."]}, "run_times": {"this_property": ["r²SCAN single point with band energies (9 atoms, 324 k-points, bands at 110 k-points): 27 s on 4 vCPUs (Intel Xeon).", "r²SCAN single point with band energies, 12 runs (9 atoms, 324 k-points): from 9 s (bands at 264 k-points) to 35 s (bands at 896 k-points) on 16 vCPUs, summing to 3.6 min.", "BoltzTraP2, band interpolation and Boltzmann transport, 4 runs (9 atoms, 7 bands): from 3 s (264 irreducible k-points) to 17 s (1,791 irreducible k-points) on 4 vCPUs (AMD EPYC), summing to 30 s.", "BoltzTraP2, band interpolation and Boltzmann transport (9 atoms, 7 bands, 5,704 irreducible k-points): 1.9 min on 32 vCPUs (AMD EPYC).", "Together these used 2.0 vCPU-hours."]}}